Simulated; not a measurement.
{"formula": "CaCO3", "space_group": "Pnma", "property": "spin–orbit splittings at the band edges", "method": {"name": "r²SCAN with spin–orbit coupling", "program": "dft", "known_error": "In our tests on 11 semiconductors with no atom heavier than tellurium, r²SCAN's split-off energies were typically 5% under the measured ones (in Carrier and Wei, arXiv:cond-mat/0403409), while its gaps are usually too narrow, and its spin splittings have had only one test against measurement (Sakano et al., arXiv:1205.3005)."}, "notes": ["The bands, and so the gap, were made self-consistent with spin–orbit coupling, with no atom moved.", "The crystal has an inversion, which with time reversal keeps every level twofold, so no band's spins are split.", "Coordinates of k are in the reciprocal axes of the conventional cell.", "The remaining notes are on the crystal's structure and ground state.", "The gap in r²SCAN is typically 20 to 30% too narrow, by our tests."], "values": {"r²SCAN_gap_without_the_coupling_eV": 4.9, "r²SCAN_gap_with_the_coupling_eV": 4.9, "valence_top_at": "near k = (0.42, 0, 0)", "conduction_bottom_at": "Γ", "valence_spin_splitting_meV": 0, "valence_spin_splitting_coefficient_α_eV_Å": 0, "conduction_spin_splitting_meV": 0, "conduction_spin_splitting_coefficient_α_eV_Å": 0}, "structure": {"cell": {"a": 5.694, "b": 4.956, "c": 7.945}, "sites": [["Ca", "4c", 0.2404, 0.25, 0.0848], ["C", "4c", 0.0866, 0.25, 0.7377], ["O", "4c", 0.0972, 0.25, 0.5769], ["O", "8d", 0.0884, 0.0258, 0.8195]], "relaxed_in": "r²SCAN", "starting_structure": "a measured one from the Crystallography Open Database"}, "ground_state": {"method": "r²SCAN", "program": "dft", "energy_above_hull_meV_per_atom": 0, "magnetic_order": "none"}, "notes_on_the_results": {"notes": ["Without the coupling, neither edge is a threefold level that lies clear of the other bands, so no split-off energy is given."]}, "run_times": {"this_property": ["r²SCAN+SOC single point with band energies (20 atoms, 54 k-points, with a search for the band edges over many further k-points): 19 s on 16 vCPUs (AMD EPYC)."]}}